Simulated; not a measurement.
{"formula": "RbTi4O8", "space_group": "Cm", "property": "relaxed structure and formation energy", "method": {"name": "r²SCAN+U (U = 1.4 eV on Ti)", "program": "dft", "known_error": "On oxides and halides with a U in our tests, it missed measured formation enthalpies by 0.03 eV per atom and volumes by 1% on average. Its competing phases and elements may have used any of our builds. Put on one zero, their energies agreed within 0.13 meV per atom in nine of ten, but about one magnetic run in fifty ended in another state."}, "notes": ["A learned potential took the relaxation's first steps, and DFT finished it. No distortion of lower symmetry was looked for, except any that an order of spins or orbitals brings, so the crystal may be unstable against one.", "The hull is built from a list of measured and predicted phases of these elements, in the same method. Most of those were relaxed by a learned potential and then loosely by DFT, which in a few left the potential's cell as it was.", "The energies of the metals with a U, and of O₂, F₂ and Cl₂, each have a shift that is fitted to measured formation enthalpies.", "A label such as Ti1 counts that element's sites, in the structure's order.", "The formation energy is relative to bcc Rb, Ti's fitted energy and O₂'s fitted energy.", "Its gap is called direct or indirect in the zone of the magnetic cell, which is twice as large as the crystal's primitive cell and folds its bands.", "In our tests on six oxides and oxyhalides of Ti or V with one d electron, the gap in r²SCAN with a U was 0.1 to 0.7 eV too narrow in three, but about 0.8 too wide in the three whose measured gaps are only 0.1 to 0.2 eV.", "r²SCAN+U can choose the wrong magnetic order, or give one to a crystal that really has none.", "A U can give moments to a compound with one d electron that really has none, as it does the metal SrVO₃, and VO₂, whose ions really pair.", "With a U, an order of the d orbitals can distort a crystal far more than it really does."], "caution": "Some of these results are doubtful; see the notes after them.", "structure": {"cell": {"a": 14.293, "b": 3.024, "c": 10.153, "beta": 134.36}, "sites": [["Rb", "2a", 0, 0, 0], ["Ti", "2a", 0.147, 0, 0.4854], ["Ti", "2a", 0.3349, 0, 0.1805], ["Ti", "2a", 0.6631, 0, 0.8211], ["Ti", "2a", 0.8467, 0, 0.5109], ["O", "2a", 0.0371, 0, 0.7014], ["O", "2a", 0.2903, 0, 0.942], ["O", "2a", 0.3341, 0, 0.3751], ["O", "2a", 0.3437, 0, 0.6359], ["O", "2a", 0.6587, 0, 0.3642], ["O", "2a", 0.665, 0, 0.6238], ["O", "2a", 0.6953, 0, 0.0343], ["O", "2a", 0.9663, 0, 0.2937]], "relaxed_in": "r²SCAN+U (U = 1.4 eV on Ti)", "before_relaxation": {"source": "a calculated one from the Alexandria database", "space_group": "I4/m", "cell": {"a": 10.264, "c": 3.017}, "sites": [["Rb", "2a", 0, 0, 0], ["Ti", "8h", 0.1526, 0.3352, 0], ["O", "8h", 0.0387, 0.6674, 0], ["O", "8h", 0.2962, 0.656, 0]]}}, "values": {"formation_energy_eV_per_atom": -3.165, "energy_above_hull_meV_per_atom": 2, "band_gap_eV": 0.41, "gap_is_direct": false, "least_direct_gap_eV": 0.54, "density_g_per_cm3": 4.29, "volume_Å3_per_atom": 12.07, "magnetic_order": "antiferromagnetic", "kind_of_order_is_decided_in_this_method": false, "net_moment_μB_per_formula_unit": 0.0, "dimensions_of_bonding": 3, "is_polar": true, "nearest_neighbours_Å": {"Ti–O": 1.85, "Rb–O": 2.97}, "neighbours": {"Rb": "12 O at 2.97 to 3.46 Å and 2 Rb at 3.02 Å", "Ti1, Ti3 and Ti4": "6 O at 1.85 to 2.06 Å [TiO₆ octahedron, uneven bonds, angles 79 to 101°]", "Ti2": "6 O (1 at 1.98, 3 at 2.03 and 2 at 2.08 Å) [TiO₆ octahedron, angles 79 to 96°]", "O1, O3, O6 and O8": "3 Ti at 1.85 to 2.03 Å and 1 Rb at 3.34 to 3.46 Å", "O2, O4, O5 and O7": "3 Ti at 1.87 to 2.08 Å and 2 Rb at 2.97 to 3.06 Å"}, "shortest_distances_of_other_pairs_Å": {"Ti–Ti": 3.02, "Rb–Ti": 3.74}, "lowest_mixture_of_other_formulas": [{"formula": "Rb3Ti16O32", "space_group": "P-1", "share_of_atoms": 0.485, "formation_energy_eV_per_atom": -3.213, "structure_is_by_analogy": true}, {"formula": "Rb3Ti8O17", "space_group": "P-1", "share_of_atoms": 0.387, "formation_energy_eV_per_atom": -3.126, "structure_is_by_analogy": true}, {"formula": "Rb2Ti13O22", "space_group": "Cmc2_1", "share_of_atoms": 0.128, "formation_energy_eV_per_atom": -3.114, "structure_is_by_analogy": true}], "energy_above_that_mixture_meV_per_atom": 2}, "notes_on_the_results": {"notes": ["As its structure relaxed, its spins took another pattern, or gathered on other atoms, than in any order that was first compared. In most such crystals with a gap, another of our runs found a state with parallel spins that lay nearly as low, or lower. So its lead over parallel spins may not measure their coupling, and the kind of order isn't decided.", "The crystal's relaxation began in space group I4/m with 13 atoms in the primitive cell, and didn't keep that symmetry.", "Through its 6 O, each Ti shares edges with 4 Ti, and corners with 4 Ti (Ti–O–Ti 129 to 131°). That count leaves out Rb.", "Another structure of this formula, one from Alexandria in space group I4/m, lies 1 meV per atom above the crystal, which counts as a tie, and has nearly the same volume.", "Against the structure on which the magnetic orders were first compared, the lowest one's relaxation shifts atoms by up to 0.08 Å.", "Occupations of the d shells' natural orbitals, out of 1 for each spin, with U = 1.4 eV on Ti: Ti3, 0.30, 0.29, 0.19, 0.16, 0.14 in both spins; Ti2, majority 0.87, 0.25, 0.21, 0.11 × 2 and minority 0.23, 0.21, 0.11 × 2, 0.08; Ti4, 0.30 × 2, 0.18, 0.16, 0.14 in both spins; Ti1, 0.30, 0.29, 0.19, 0.16, 0.13 in both spins.", "The electrons with a U may settle in several states, and this is the lowest that a search found in this cell. The orbitals with a U have less symmetry than the starting structure, and the atoms were free to follow."]}, "run_times": {"relaxation_and_ground_state": ["The learned potential PET-MAD, first guess at the structure, which DFT may not use (13 atoms): 18 s on 4 vCPUs (AMD EPYC).", "r²SCAN+U single point, 6 runs (13 atoms): from 11 s (192 k-points, light settings) to 55 s (72 k-points, spin-polarised) on 4 vCPUs (Intel Xeon), summing to 2.9 min.", "r²SCAN+U single point, 14 runs (spin-polarised): from 7 s to 2.7 min (both of those: 26 atoms, 96 k-points, light settings) on 16 vCPUs, summing to 7.6 min.", "r²SCAN+U search for the lowest filling of the orbitals, 3 runs (spin-polarised, light settings): from 83 s (13 atoms, 24 k-points) to 2.3 min (26 atoms, 12 k-points) on 4 vCPUs (Intel Xeon), summing to 5.3 min.", "r²SCAN+U relaxation, 4 runs (spin-polarised): from 22 s (13 atoms, 324 k-points, 6 steps) to 15 min (26 atoms, 140 k-points, 23 steps) on 16 vCPUs (Intel Xeon), summing to 18 min.", "r²SCAN+U single point, 2 runs (26 atoms, spin-polarised): 31 s (3×3×3 k-mesh, light settings) and 9.4 min (324 k-points) on 16 vCPUs (Intel Xeon).", "r²SCAN+U single point with band energies, 2 runs (26 atoms, 324 k-points, spin-polarised): 3.8 min (bands at 51 k-points) and 6.1 min (bands at 261 k-points) on 16 vCPUs (Intel Xeon).", "Together these used 13 vCPU-hours."]}}